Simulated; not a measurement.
{"fragment": "SiCl3N(CH3)2", "formula": "SiC2H6NCl3", "face": "NiSi(111)", "about": "Part of a network of reactions for the thermal atomic layer deposition of NiSi on itself. The slab was cut from the crystal at rev-vdW-DF2's lattice (a = 5.156, b = 3.364, c = 5.600 Å), and is 8.2 Å thick, with its lowest 57% of atoms held and Ni and Si outermost. In rev-vdW-DF2 it had the lowest surface energy, by only 1 to 3%, of 39 endings of 9 low-index faces that aren't polar, each in its smallest cell, at chemical potentials midway between those of the film's equilibria with its two neighbouring solids. In rev-vdW-DF2's tests of this slab with Cl, CO and an adatom, a finer k-mesh than the energies' moved an energy of adsorption by up to 0.01 eV (0.8%), a wider cell (where the site was the same) by 0.009 eV (0.7%), and more held layers by 0.03 eV (2.3%), where the percentages are of those energies' mean size.", "method": "Plane-wave PAW DFT. rev-vdW-DF2 made the structures and vibrations, from starts that learned potentials proposed, and r²SCAN+rVV10, optB88-vdW and RPBE are single points on those structures. optB88-vdW is close kin to rev-vdW-DF2, so their agreement shows little, and RPBE has no dispersion, so it binds large fragments too weakly. A star marks what is adsorbed. Each fragment is alone in its cell on a clean face, where a film that grows is crowded and rough. Energies are electronic, with no zero-point energy unless they say so. The slab is Ni42Si48, with its lowest 51 atoms held, in a cell of 1.16 nm² by 27.5 Å, with a dipole correction. Its k-mesh is 2×2 shifted for structures and 3×3 shifted for energies, which are extrapolated from a Gaussian smearing of 0.2 eV. Each energy had a search for lower electronic states. rev-vdW-DF2's also tested for a magnet, and the other methods have spin only where it found one. Free molecules and solids were relaxed in rev-vdW-DF2 too, in cells and meshes of their own, and each method has one cutoff for them and the slab. Atoms count as bonded within 1.22 times the sum of their covalent radii plus 0.1 Å, and hollows of different stacking aren't told apart. Wavenumbers are with the slab held still, so by the reduced mass the stretch of a bond to one of its atoms is too low, by up to about half where that atom is much the lighter.", "search": "The learned potential PET-MAD relaxed 112 starts, which were made by bringing the free molecule down onto the face, so a form that lies behind a barrier isn't among them. It then tried 96 changes to the lowest. Another learned potential relaxed 144 more starts. DFT relaxed 5 of the proposed structures.", "known_errors": ["Against 9 binding energies of H, O and small molecules on Ru, Rh and Ir, derived from measurements, the mean absolute error was 0.33 eV (29% of the mean size) in rev-vdW-DF2, 0.49 (43%) in r²SCAN+rVV10, 0.33 (29%) in optB88-vdW and 0.29 (25%) in RPBE. In rev-vdW-DF2, all of them were too strong. RPBE's error is mostly that of NH₃ and two alkanes, which it binds too weakly or not at all. In rev-vdW-DF2, 7 differences between them of over 0.2 eV (0.61 on average) were 25% off, and 100% had the right sign. So rev-vdW-DF2 missed our pass mark (0.2 eV and 25%, with differences under 50% off and 85% right in sign). Trends between faces are barely tested. No measured case had a halogen, a precursor or a large ligand, or was on Mo or a compound.", "A random 75 early fragments were searched again, about three times as hard and from another seed. In rev-vdW-DF2 that found a state over 0.1 eV lower (3% of a mean formation energy) in 6 of them, by at most 0.8 eV. The larger ones among them had had about 50 to 65 starts on PET-MAD, where later ones have 112."], "adsorption_energy_eV": {"reaction": "SiCl3N(CH3)2(g) → SiCl3N(CH3)2*", "rev-vdW-DF2": -0.72, "r²SCAN+rVV10": -0.87, "optB88-vdW": -0.81, "RPBE": 0.61, "range": "1.48 eV, 197% of their mean size (0.15 eV without RPBE)", "signs": "differ, but only by RPBE's"}, "formation_energy_eV": {"reaction": "2 CH4(g) + NH3(g) + SiH4(g) + 3 HCl(g) → SiCl3N(CH3)2* + 6 H2(g)", "rev-vdW-DF2": -1.81, "r²SCAN+rVV10": -1.87, "optB88-vdW": -2.02, "RPBE": 0.42, "range": "2.44 eV, 159% of their mean size (0.21 eV without RPBE)", "signs": "differ, but only by RPBE's"}, "desorption": {"about": "Whole, by detailed balance with an ideal gas, assuming that every collision sticks with no barrier, on 15 sites a nm². It may react sooner. The adsorbate's atoms vibrate harmonically on a rigid slab, with imaginary modes and those under 50 cm⁻¹ raised to that, which understates the entropy of what is loosely bound.", "°C": [200, 300, 400], "rev-vdW-DF2_zero_point_change_on_adsorbing_eV": 0.04, "free_energy_of_adsorption_at_10_Pa_eV": {"rev-vdW-DF2": [0.73, 1.02, 1.31], "r²SCAN+rVV10": [0.59, 0.88, 1.17], "optB88-vdW": [0.65, 0.94, 1.23]}, "log10_rate_constant_per_s": {"rev-vdW-DF2": [11.6, 12.7, 13.5], "r²SCAN+rVV10": [10.1, 11.5, 12.5], "optB88-vdW": [10.7, 12.0, 12.9], "range": [1.5, 1.2, 1.0]}, "unbound_at_this_structure_or_too_weakly_bound_for_a_rate_in": ["RPBE"]}, "in_rev-vdW-DF2": {"bonded": "N to 1 Si", "bonds_to_the_slab_Å": {"N5–Si(s)": [2.27]}, "own_bonds_Å": {"C1–N5": 1.5, "N5–C6": 1.5, "N5–Si10": 1.8, "Si10–Cl11": 2.03, "Si10–Cl12": 2.05, "Si10–Cl13": 2.03}, "bader_charge_e": 0.0, "bader_charges_e": {"C1": 0.25, "N5": -1.43, "C6": 0.25, "Si10": 2.89, "Cl11": -0.73, "Cl12": -0.72, "Cl13": -0.73}, "work_function_eV": {"clean": 4.92, "with_it": 4.02}, "largest_move_of_a_slab_atom_Å": 0.08, "wavenumbers_cm-1": "22 35 42 62 74 83 127 156 184 209 211 221 276 290 321 340 415 446 579 612 635 864 987 1077 1090 1141 1204 1383 1408 1420 1432 1440 1451 2924 2929 2994 2999 3027 3039", "poses_and_their_eV_above_it_on_the_structures_mesh": [["N to 1 Si", 0.0], ["no bond to the slab", 0.03]], "structure_Å": "C1 0.00 0.00 2.59; H2 -0.24 0.18 3.65; H3 -0.73 0.53 1.96; H4 1.00 0.37 2.35; N5 -0.10 -1.46 2.27; C6 -1.49 -1.92 2.58; H7 -2.19 -1.31 1.99; H8 -1.71 -1.78 3.65; H9 -1.61 -2.97 2.30; Si10 1.09 -2.37 3.27; Cl11 2.98 -1.81 2.81; Cl12 0.74 -1.89 5.23; Cl13 0.82 -4.37 3.07; Si(s) 0.24 -1.70 0.04"}, "run_times": ["a search for a fragment's poses with the learned potential PET-MAD (103 atoms): 838 s on 16 vCPUs (AMD EPYC).", "relaxations with a learned potential, and not DFT (103 atoms): 85 s on one shared H100.", "rev-vdW-DF2 relaxation of a slab, 6 runs (90 to 103 atoms): 40 to 421 s each on 16 vCPUs (AMD EPYC).", "rev-vdW-DF2 single point on a slab, with a search for lower electronic states, 3 runs (90 to 103 atoms): 25 to 306 s each on 16 vCPUs (AMD EPYC).", "r²SCAN+rVV10 single point on a slab, with a search for lower electronic states, 2 runs (90 to 103 atoms): 167 to 171 s each on 16 vCPUs (AMD EPYC).", "optB88-vdW single point on a slab, with a search for lower electronic states, 2 runs (90 to 103 atoms): 38 to 58 s each on 16 vCPUs (AMD EPYC).", "RPBE single point on a slab, with a search for lower electronic states, 2 runs (90 to 103 atoms): 40 to 49 s each on 16 vCPUs (AMD EPYC).", "rev-vdW-DF2 force constants of an adsorbate by finite differences in the DFT code, 3 runs (103 atoms): 429 to 691 s each on 16 vCPUs (AMD EPYC)."]}